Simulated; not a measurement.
{"formula": "MgTiO3", "space_group": "I4/mcm", "property": "effective masses", "method": {"name": "r²SCAN without spin–orbit coupling or phonons, as the bare bands' conductivity masses, averaged over each edge's carriers at 300 K", "program": "The DFT code and BoltzTraP2 26.3.1", "known_error": "In our tests against HSE06 with spin–orbit coupling, r²SCAN's mean masses were 8% off for the electrons of 12 semiconductors and 13% off for the holes of nine, which were mostly too light."}, "notes": ["A carrier's mass is the harmonic mean over directions.", "The distance to the next band is the least at one k-point, among the states within 0.1 eV of the edge.", "Values are capped at 50 mₑ. A heavier mass is only rough, and the interpolation's noise can make it far too light.", "Coordinates of k are in the reciprocal axes of the conventional cell.", "The remaining notes are on the crystal's structure and ground state.", "The gap in r²SCAN is typically 20 to 30% too narrow, by our tests."], "caution": "The crystal's structure or ground state is in some doubt; see the notes after the results.", "values": {"electron_mass_mₑ": 0.87, "electron_masses_by_direction_mₑ": {"in the ab plane": 1.6, "along c": 0.46}, "electron_density_of_states_mass_mₑ": 3.1, "effective_density_of_conduction_states_at_300_K_per_cm3": 1.4e+20, "conduction_bottom_at": "zone-boundary point k = (0.5, 0.5, 0)", "distance_to_the_next_conduction_band_eV": 0.1, "hole_mass_mₑ": 0.9, "hole_masses_by_direction_mₑ": {"in the ab plane": 0.6, "along c": "over 50"}, "hole_density_of_states_mass_mₑ": 5.2, "effective_density_of_valence_states_at_300_K_per_cm3": 3e+20, "valence_top_at": "Γ", "distance_to_the_next_valence_band_eV": 0.0}, "structure": {"cell": {"a": 5.263, "c": 7.495}, "sites": [["Mg", "4b", 0, 0.5, 0.25], ["Ti", "4c", 0, 0, 0], ["O", "4a", 0, 0, 0.25], ["O", "8h", 0.1677, 0.6677, 0]], "relaxed_in": "r²SCAN", "starting_structure": "a guess, made by putting other elements into another crystal's structure, and relaxing or resizing it with learned potentials"}, "ground_state": {"method": "r²SCAN", "program": "dft", "energy_above_hull_meV_per_atom": 271, "magnetic_order": "none"}, "notes_on_the_results": {"notes": ["Holes, whose edge lies at Γ: 0.60 mₑ in the ab plane and 520 along c, with a harmonic mean of 0.90. Their density-of-states mass, with all bands and valleys, is 5.23 mₑ. Two bands meet at the edge, to within 5 meV.", "The remaining notes are on the crystal's structure and ground state.", "The crystal lies 271 meV per atom above another structure of this formula, a measured one (COD 9003758) in space group R-3."]}, "run_times": {"this_property": ["r²SCAN single point with band energies, 2 runs (10 atoms, 5×5×5 k-mesh): 6 s (bands at 1 k-point) and 7 s (bands at 59 k-points) on 4 vCPUs (AMD EPYC).", "r²SCAN single point with band energies, 5 runs (10 atoms, 5×5×5 k-mesh): from 7 s (bands at 263 k-points) to 8 s (bands at 245 k-points) on 16 vCPUs (AMD EPYC), summing to 36 s.", "BoltzTraP2, band interpolation and Boltzmann transport (10 atoms, 7 bands, 781 irreducible k-points): 37 s on 4 vCPUs (AMD EPYC).", "Together these used 13 vCPU-minutes."]}}